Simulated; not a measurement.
{"formula": "Li4ZnSeO6", "space_group": "C2", "property": "relaxed structure and formation energy", "method": {"name": "r²SCAN", "program": "dft", "known_error": "On oxides and halides in our tests, it missed measured formation enthalpies by 0.07 eV per atom and volumes by 1% on average. Its competing phases and elements may have used any of our builds. Put on one zero, their energies agreed within 0.13 meV per atom in nine of ten, but about one magnetic run in fifty ended in another state."}, "notes": ["A learned potential took the relaxation's first steps, and DFT finished it. No distortion of lower symmetry was looked for, except any that an order of spins or orbitals brings, so the crystal may be unstable against one.", "The hull is built from a list of measured and predicted phases of these elements, in the same method. Most of those were relaxed by a learned potential and then loosely by DFT, which in a few left the potential's cell as it was.", "A label such as Li1 counts that element's sites, in the structure's order.", "The formation energy is relative to bcc Li, hcp Zn, trigonal Se and O₂ molecules.", "Our list of phases has no other structure of this formula, so none was compared.", "The gap in r²SCAN is typically 20 to 30% too narrow, by our tests."], "values": {"formation_energy_eV_per_atom": -1.694, "energy_above_hull_meV_per_atom": 22, "cohesive_energy_eV_per_atom": 3.97, "band_gap_eV": 2.87, "gap_is_direct": false, "least_direct_gap_eV": 3.0, "density_g_per_cm3": 4.25, "volume_Å3_per_atom": 8.73, "magnetic_order": "none", "dimensions_of_bonding": 3, "is_polar": true, "nearest_neighbours_Å": {"Se–O": 1.8, "Li–O": 2.01, "Zn–O": 2.07}, "neighbours": {"Li1, Li2 and Li3": "6 O (4 at 2.01 to 2.06 and 2 at 2.32 to 2.36 Å) [LiO₆ octahedron, uneven bonds, angles 77 to 104°]", "Li4": "6 O (2 at 2.07, 2 at 2.10 and 2 at 2.13 Å) [LiO₆ octahedron, angles 76 to 97°]", "Zn": "6 O (4 at 2.07 and 2 at 2.12 Å) [ZnO₆ octahedron, angles 76 to 97°]", "Se": "6 O (2 at 1.80, 2 at 1.82 and 2 at 1.83 Å) [SeO₆ octahedron]", "O1 and O3": "1 Se at 1.80 to 1.82 Å, 4 Li (3 at 2.01 to 2.10 and 1 at 2.35 to 2.36 Å) and 1 Zn at 2.07 to 2.12 Å", "O2": "1 Se at 1.83 Å, 4 Li at 2.03 to 2.32 Å and 1 Zn at 2.07 Å"}, "shortest_distances_of_other_pairs_Å": {"Li–Li": 2.76, "Li–Zn": 2.88}, "lowest_mixture_of_other_formulas": [{"formula": "Li4SeO5", "space_group": "C2/c", "share_of_atoms": 0.833, "formation_energy_eV_per_atom": -1.731, "structure_is_from": "the Materials Project"}, {"formula": "ZnO", "space_group": "P6_3mc", "share_of_atoms": 0.167, "formation_energy_eV_per_atom": -1.636, "structure_is_from": "the Materials Project"}], "energy_above_that_mixture_meV_per_atom": 22}, "structure": {"cell": {"a": 5.08, "b": 8.76, "c": 5.024, "beta": 110.42}, "sites": [["Li", "2a", 0, 0, 0], ["Li", "2a", 0, 0.3151, 0], ["Li", "2a", 0, 0.6649, 0], ["Li", "2b", 0, 0.8277, 0.5], ["Zn", "2b", 0, 0.4929, 0.5], ["Se", "2b", 0, 0.1599, 0.5], ["O", "4c", 0.2192, 0.1596, 0.2844], ["O", "4c", 0.2184, 0.3075, 0.729], ["O", "4c", 0.2225, 0.0152, 0.7289]], "relaxed_in": "r²SCAN", "before_relaxation": {"source": "a calculated one from the Open Quantum Materials Database", "space_group": "C2", "cell": {"a": 5.099, "b": 8.748, "c": 5.023, "beta": 110.81}, "sites": [["Li", "2a", 0, 0, 0], ["Li", "2a", 0, 0.3243, 0], ["Li", "2a", 0, 0.668, 0], ["Li", "2b", 0, 0.8318, 0.5], ["Zn", "2b", 0, 0.4974, 0.5], ["Se", "2b", 0, 0.1638, 0.5], ["O", "4c", 0.2197, 0.1648, 0.2821], ["O", "4c", 0.2227, 0.3131, 0.7333], ["O", "4c", 0.2245, 0.0171, 0.7334]]}}, "notes_on_the_results": {"notes": ["Through their 6 O, Li1 to Li3 each share edges with 8 Li, 2 Zn and 2 Se, and corners with 2 Li (Li–O–Li 165 to 169°), 2 Zn and 2 Se. Through its 6 O, Li4 shares edges with 6 Li, 3 Zn and 3 Se, and corners with 6 Li (Li–O–Li 165 to 169°). Through its 6 O, Zn shares edges with 9 Li and 3 Se, and corners with 6 Li. Through its 6 O, Se shares edges with 9 Li and 3 Zn, and corners with 6 Li.", "No moments survive from a start with parallel spins.", "The band gap is indirect, from the zone-boundary point k = (0, 1, 0) to Γ. The least direct gap lies at Γ. Here k is in the reciprocal axes of the conventional cell."]}, "run_times": {"relaxation_and_ground_state": ["The learned potential PET-MAD, first guess at the structure, which DFT may not use (12 atoms): 11 s on 4 vCPUs (AMD EPYC).", "r²SCAN single point, 2 runs (12 atoms): 23 s (100 k-points, spin-polarised) and 32 s (360 k-points) on 4 vCPUs (Intel Xeon).", "r²SCAN relaxation (12 atoms, 100 k-points, 6 steps): 20 s on 4 vCPUs (Intel Xeon).", "r²SCAN single point with band energies, 3 runs (12 atoms, 100 k-points): from 12 s (bands at 20 k-points) to 32 s (bands at 150 k-points) on 4 vCPUs (Intel Xeon), summing to 61 s.", "Together these used 9.8 vCPU-minutes."]}}